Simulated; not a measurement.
{"formula": "RbCl", "space_group": "Fm-3m", "property": "cell", "units": {"volume": "Å³ per atom", "a": "Å"}, "notes": ["A calculated cell leaves out zero-point and thermal expansion, unless its method names them.", "The starting structure is a measured one from the Crystallography Open Database, with 2 atoms in the primitive cell.", "A method without structure_from relaxed the crystal itself. Its time sums all of its runs on this crystal, with any search of magnetic orders. A method with structure_from starts from that ground state, whose runs its time leaves out, and so does one with relaxed_again_from, which then relaxes the crystal by its own method. Runs on elements and free atoms, which many crystals share, are mostly left out too. Machines differ, so like runs' times can differ severalfold. K-points are counted before symmetry."], "calculated": {"the local density approximation": [{"method": "LDA", "program": "our DFT code", "values": {"volume": 32.42, "a": 6.377}, "vCPU_hours": 0.0089, "longest_run": "Our DFT code, LDA single point (2 atoms, 5×5×5 k-mesh, spin-polarised): 2 s on 4 vCPUs (Intel Xeon)"}], "GGAs": [{"method": "AM05", "program": "VASP 6.6.1", "values": {"volume": 36.93, "a": 6.66}}, {"method": "BLYP", "program": "our DFT code", "values": {"volume": 39.47, "a": 6.81}, "vCPU_hours": 0.012, "longest_run": "Our DFT code, BLYP relaxation (2 atoms, 5×5×5 k-mesh, 6 steps): 3 s on 4 vCPUs (Intel Xeon)"}, {"method": "PBE", "program": "VASP 6.6.1", "values": {"volume": 37.6, "a": 6.7}}, {"method": "PBE", "program": "our DFT code", "values": {"volume": 37.58, "a": 6.699}, "vCPU_hours": 0.0067, "longest_run": "Our DFT code, PBE relaxation (2 atoms, 5×5×5 k-mesh, 5 steps): 2 s on 4 vCPUs (Intel Xeon)"}, {"method": "PBEsol", "program": "our DFT code", "values": {"volume": 35.02, "a": 6.543}, "vCPU_hours": 0.016, "longest_run": "Our DFT code, PBEsol single point (2 atoms, 5×5×5 k-mesh, spin-polarised): 7 s on 4 vCPUs (Intel Xeon)"}, {"method": "PBEsol", "program": "VASP 6.6.1", "values": {"volume": 35.05, "a": 6.545}}, {"method": "revPBE", "program": "our DFT code", "values": {"volume": 40.72, "a": 6.881}, "vCPU_hours": 0.01, "longest_run": "Our DFT code, revPBE relaxation (2 atoms, 5×5×5 k-mesh, 6 steps): 3 s on 4 vCPUs (Intel Xeon)"}, {"method": "RPBE", "program": "our DFT code", "values": {"volume": 41.33, "a": 6.915}, "vCPU_hours": 0.0089, "longest_run": "Our DFT code, RPBE relaxation (2 atoms, 5×5×5 k-mesh, 5 steps): 2 s on 4 vCPUs (Intel Xeon)"}, {"method": "PBEsol, at 300 K with vibrations, on the crystal relaxed again in that", "program": "Our DFT code; the learned potential PET-OMAD; the learned potential PET-MAD; the learned potential PET-OMat", "relaxed_again_from": "r²SCAN+rVV10", "calculation": "quasi-harmonic phonons", "notes": ["Learned potentials only chose its wavevectors and screened its stability."], "values": {"volume": 36.31}, "details": {"volume": "and 35.02 without them"}, "vCPU_hours": 0.59, "longest_run": "Our DFT code, PBEsol single point (12 atoms, 30 k-points, 534 eV cutoff): 19 s on 4 vCPUs (Intel Xeon)"}], "GGAs with dispersion forces": [{"method": "BEEF-vdW", "program": "VASP 6.6.1", "values": {"volume": 38.68, "a": 6.764}}, {"method": "optB86b-vdW", "program": "VASP 6.6.1", "values": {"volume": 35.24, "a": 6.557}}, {"method": "optB88-vdW", "program": "VASP 6.6.1", "values": {"volume": 35.24, "a": 6.557}}, {"method": "PBE+D3", "program": "our DFT code", "values": {"volume": 35.74, "a": 6.588}, "vCPU_hours": 0.0078, "longest_run": "Our DFT code, PBE+D3 relaxation (2 atoms, 5×5×5 k-mesh, 4 steps): 2 s on 4 vCPUs (AMD EPYC)"}, {"method": "rev-vdW-DF2", "program": "VASP 6.6.1", "values": {"volume": 35.44, "a": 6.57}}, {"method": "revPBE+D3", "program": "our DFT code", "values": {"volume": 37.03, "a": 6.666}, "vCPU_hours": 0.011, "longest_run": "Our DFT code, revPBE+D3 single point with band energies (2 atoms, 5×5×5 k-mesh, bands at 47 k-points): 3 s on 4 vCPUs (Intel Xeon)"}, {"method": "rVV10", "program": "VASP 6.6.1", "values": {"volume": 35.12, "a": 6.549}}, {"method": "vdW-DF-cx", "program": "VASP 6.6.1", "values": {"volume": 35.76, "a": 6.589}}, {"method": "vdW-DF2", "program": "VASP 6.6.1", "values": {"volume": 37.18, "a": 6.675}}, {"method": "vdW-DF3-opt2", "program": "VASP 6.6.1", "values": {"volume": 34.88, "a": 6.535}}], "meta-GGAs": [{"method": "LAK", "program": "VASP 6.6.1", "values": {"volume": 35.06, "a": 6.546}}, {"method": "MS2", "program": "VASP 6.6.1", "values": {"volume": 35.82, "a": 6.593}}, {"method": "revTPSS", "program": "VASP 6.6.1", "values": {"volume": 37.38, "a": 6.687}}, {"method": "r²SCAN", "program": "our DFT code", "values": {"volume": 36.18, "a": 6.615}, "vCPU_hours": 0.01, "longest_run": "Our DFT code, r²SCAN single point (2 atoms, 5×5×5 k-mesh, spin-polarised): 2 s on 4 vCPUs (Intel Xeon)"}, {"method": "r²SCAN", "program": "VASP 6.6.1", "values": {"volume": 36.2, "a": 6.616}}, {"method": "r²SCAN", "program": "ABINIT 10.8.3", "values": {"volume": 36.45, "a": 6.631}}, {"method": "r²SCAN+D3", "program": "our DFT code", "values": {"volume": 35.32, "a": 6.562}, "vCPU_hours": 0.023, "longest_run": "Our DFT code, r²SCAN+D3 relaxation (2 atoms, 8×8×8 k-mesh, 2 steps): 8 s on 4 vCPUs (Intel Xeon)"}, {"method": "r²SCAN+D4", "program": "our DFT code", "values": {"volume": 35.77, "a": 6.59}, "vCPU_hours": 0.033, "longest_run": "Our DFT code, r²SCAN+D4 single point (2 atoms, 5×5×5 k-mesh, spin-polarised): 12 s on 4 vCPUs (Intel Xeon)"}, {"method": "r²SCAN+rVV10", "program": "our DFT code", "values": {"volume": 35.08, "a": 6.547}, "vCPU_hours": 0.053, "longest_run": "Our DFT code, r²SCAN+rVV10 relaxation (2 atoms, 5×5×5 k-mesh, 5 steps): 28 s on 4 vCPUs (Intel Xeon)"}, {"method": "r²SCAN+rVV10, at 300 K with vibrations", "program": "Our DFT code; the learned potential PET-OMAD; the learned potential PET-MAD; the learned potential PET-OMat", "structure_from": "r²SCAN+rVV10", "calculation": "quasi-harmonic phonons", "notes": ["Learned potentials only chose its wavevectors and screened its stability."], "values": {"volume": 36.14}, "details": {"volume": "and 35.08 without them"}, "vCPU_hours": 6.0, "longest_run": "Our DFT code, r²SCAN+rVV10 single point (12 atoms, 3×3×3 k-mesh): 6.7 min on 4 vCPUs (Intel Xeon)"}], "hybrid functionals": [{"method": "B3LYP", "program": "our DFT code", "values": {"volume": 38.22, "a": 6.737}, "vCPU_hours": 0.11, "longest_run": "Our DFT code, B3LYP relaxation (2 atoms, 4×4×4 k-mesh, 5 steps): 20 s on 16 vCPUs (Intel Xeon)"}, {"method": "HSE06", "program": "our DFT code", "values": {"volume": 36.9, "a": 6.659}, "vCPU_hours": 0.053, "longest_run": "Our DFT code, HSE06 relaxation (2 atoms, 4×4×4 k-mesh, 4 steps): 6 s on 16 vCPUs (Intel Xeon)"}, {"method": "HSE06", "program": "VASP 6.6.1", "values": {"volume": 36.93, "a": 6.66}}, {"method": "HSE06+D3", "program": "our DFT code", "values": {"volume": 34.37, "a": 6.503}, "vCPU_hours": 0.14, "longest_run": "Our DFT code, r²SCAN+rVV10 relaxation (2 atoms, 5×5×5 k-mesh, 5 steps): 28 s on 4 vCPUs (Intel Xeon)"}, {"method": "HSEsol", "program": "our DFT code", "values": {"volume": 34.95, "a": 6.539}, "vCPU_hours": 0.059, "longest_run": "Our DFT code, HSEsol relaxation (2 atoms, 4×4×4 k-mesh, 4 steps): 8 s on 16 vCPUs (Intel Xeon)"}, {"method": "PBE0", "program": "our DFT code", "values": {"volume": 36.84, "a": 6.655}, "vCPU_hours": 0.22, "longest_run": "Our DFT code, PBE0 relaxation (2 atoms, 4×4×4 k-mesh, 4 steps): 41 s on 16 vCPUs (Intel Xeon)"}, {"method": "r²SCAN0", "program": "our DFT code", "values": {"volume": 35.92, "a": 6.599}, "vCPU_hours": 0.081, "longest_run": "Our DFT code, r²SCAN0 relaxation (2 atoms, 4×4×4 k-mesh, 4 steps): 9 s on 16 vCPUs (Intel Xeon)"}, {"method": "r²SCANh", "program": "our DFT code", "values": {"volume": 36.13, "a": 6.612}, "vCPU_hours": 0.1, "longest_run": "Our DFT code, r²SCANh single point (2 atoms, 4×4×4 k-mesh): 14 s on 16 vCPUs (Intel Xeon)"}], "quantum Monte Carlo and coupled clusters": [{"method": "AFQMC", "program": "Our DFT code; VASP 6.6.1", "structure_from": "r²SCAN+rVV10", "calculation": "AFQMC on the volume", "qualified_as": {"volume": "in a supercell of 8 atoms, carried to the infinite crystal by the RPA"}, "uncertainty_of_the_calculation": {"volume": 0.44}, "notes": ["Our DFT code calculated the energy by auxiliary-field quantum Monte Carlo (AFQMC) at 31.75, 35.08 and 38.77 Å³ per atom, in a supercell of 8 atoms at one k-point, with a basis made from PBEsol's orbitals. VASP carried it to the infinite crystal by the random-phase approximation (RPA) on Hartree–Fock orbitals."], "values": {"volume": 34.76}}]}, "without_a_value": [{"methods": ["SCAN in VASP"], "why": "Our set-up doesn't run it."}, {"methods": ["r²SCAN-L in VASP"], "why": "Our set-up doesn't run it."}, {"methods": ["OFR2 in VASP"], "why": "Our set-up doesn't run it."}]}